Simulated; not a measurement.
{"title": "SF₆ breaking its S–F bond, on bare θ-TaN(0001), ending in Ta", "sort": "an etchant's dissociation", "process": "chemical etching, by neutral molecules or atoms in a vacuum, with no ions, light or solvent", "equation": "the surface + SF₆(g) → 3 F (each on 1 Ta) + SF₃ (near the surface, with no covalent bond to it), where the SF₃ is held as a cation, with a Bader charge of +0.7", "notation": "A star marks an atom that is bound to the rest of the solid, a dot a dangling bond, and (g) one molecule or atom in the gas.", "surface": "bare θ-TaN(0001), ending in Ta.", "molecules": ["SF₆, sulfur hexafluoride"], "series": [{"series": "A molecule breaks one of its bonds on a bare surface (the surface: bare θ-TaN(0001), ending in Ta)", "what_changes": "the etchant", "here": "SF₆"}, {"series": "A molecule breaks one of its bonds on a bare surface (the etchant: SF₆)", "what_changes": "the surface and its site", "here": "bare θ-TaN(0001), ending in Ta"}], "method": {"slab": "The slab was cut from the bulk crystal, with 7 atomic layers, and Ta outermost on both sides. The lowest 3 are held at the bulk's places. For this record DFT relaxed all but the 36 held atoms of the slab's 84 (Ta₄₈N₃₆), in a periodic cell of 10.15 by 10.15 Å at 120° (0.89 nm²) that is 27.5 Å high.", "dft": "Plane-wave PAW DFT, with a cutoff of 570 eV (around which the plane waves fade out), a 3×3 mesh of k-points shifted from Γ by 0.5 and 0.5 of a step, Gaussian smearing of 0.2 eV and a dipole correction. Each gas is one molecule in a box, at the same cutoff. Structures were converged on r²SCAN+rVV10's own forces, to 0.03 eV/Å unless a doubt says otherwise, by our optimiser, in which a learned potential only chooses the next point. Each energy is then a single point with a search for lower electronic states, magnetic ones included. The values in rev-vdW-DF2 and RPBE are such single points on r²SCAN+rVV10's structures, and not those methods' own minima or saddles. RPBE has no dispersion term, so can put a state that dispersion binds, as it does a large adsorbed molecule, far too high.", "search": "Paths were searched with the potential PET-MAD (PET-MAD-S 1.6, learned from r²SCAN without spin), with D3(BJ) added. From 2 choices of reacting atoms it relaxed 94 poses with the bonds half made, tried to climb from 0 of them to saddles, and drove the bonds from 10 other starts, and found 10 paths, repeats included. The choices were of these sorts: with only F drawn to Ta; with F drawn to Ta and S to Ta. 3 of the lowest paths were then tried in DFT. The record gives one that runs downhill from the gas if there is one, and otherwise the lowest, preferring those without side reactions. Each saddle has a negative curvature in DFT, and was followed down on both sides. A lower path, or another reaction altogether, may exist. Any barrier between the gas and the path's start wasn't searched for in DFT. Beside those counts, a second search from 20 new starts, with another learned potential, offered DFT one further path. The lowest product was sought from poses of the whole gas, and then by 949 relaxations in another learned potential, with the fragments set down at random sites or as in like cases' products. DFT relaxed 4 of the forms that those searches gave, and 2 more, built by rule from this or like cases' products. The times that are listed leave out those searches' runs on the potentials.", "zero_point_terms": "They are harmonic, from the vibrations of 11 atoms at and around the reacting bonds, with all the others held.", "warnings": "The optimiser's points go through the program's interface for dynamics, which can warn of a trajectory's energy whenever the search jumps to an unrelated structure. A real change of electronic state at a given structure shows against its single point, and is then listed as a doubt."}, "known_errors": ["This sort of step hasn't been checked against measurements. Where 17 saddles from the same search were set against experiments, mostly for small molecules on silicon and metals, r²SCAN+rVV10's energy from the gas was off by 0.38 eV on average (70% of their mean size), and too low in 16. In a related check of 14 measured bonds of H, O, Cl and I atoms to metals, r²SCAN+rVV10 overbound by a mean 12% (28% in the four with a halogen), where RPBE erred by 5%.", "In a random 44 steps with a whole barrier, a harder search from another seed moved that by a mean 0.04 eV (3%), and lowered no highest saddle by over 0.05 eV, but in two it found only a barrier 0.3 or 0.5 eV (5 or 48%) higher. Of eight with a partial or stray path, it lowered one by 1.05 eV (75% of those barriers' mean). Of 11 with no barrier, it gave a saddle in one. ", "Energies are electronic ones, extrapolated to no smearing, with no zero-point, thermal or entropy terms and no spin–orbit coupling. They hold for this slab and coverage, and the slab's size wasn't varied for this case."], "doubts": ["Some of these results are doubtful; see the notes after them."], "reacting_bonds": {"mechanism_searched": "One S–F bond parts. The halves were drawn towards open atoms of the surface, but are free to end anywhere, or to part further.", "site_and_mechanism": "with only F drawn to Ta", "bonds_to_break": ["F86–S85"], "pairs_that_the_search_drew_together": ["Ta73–F86"]}, "outcome": "One saddle was found on the path. The lowest product found in which five of the gas's bonds have parted is 2 F (each on 1 Ta) + 3 F (each on 3 Ta) + SF (on 3 Ta). DFT also met a lower product, in which more of the gas's bonds have parted, for a reaction energy of -22.50 eV in r²SCAN+rVV10. A separate search gave no usable product with just one of the gas's bonds parted.", "values": [{"quantity": "barrier", "definition": "The energy of the saddle less that of intermediate 1.", "eV": {"r²SCAN+rVV10": 0.12, "rev-vdW-DF2": -0.02, "RPBE": 0.21}, "agreement": "The slab's 2 methods with dispersion lie on both sides of zero, and span 0.14 eV, or 117% of r²SCAN+rVV10's value.", "zero_point_term_to_add_eV": {"r²SCAN+rVV10": -0.09}}, {"quantity": "saddle's energy from the gas", "definition": "The energy of the saddle less that of the reactants apart. It's negative where the saddle lies below the gas's level.", "eV": {"r²SCAN+rVV10": -0.12, "rev-vdW-DF2": -0.19, "RPBE": 0.37}, "agreement": "The slab's 2 methods with dispersion agree on the sign, and span 0.07 eV, or 58% of r²SCAN+rVV10's value. RPBE, without dispersion, has the opposite sign to r²SCAN+rVV10.", "zero_point_term_to_add_eV": {"r²SCAN+rVV10": -0.09}}, {"quantity": "reverse barrier", "definition": "The energy of the saddle less that of the path's end.", "eV": {"r²SCAN+rVV10": 5.09, "rev-vdW-DF2": 5.13, "RPBE": 4.91}, "agreement": "The slab's 2 methods with dispersion span 0.04 eV, or 1% of r²SCAN+rVV10's value.", "zero_point_term_to_add_eV": {"r²SCAN+rVV10": 0.08}}, {"quantity": "largest rise", "definition": "Each method's own largest rise from one state to a later one, between the reactants and the products, among the states that it calculated. In r²SCAN+rVV10 it's from intermediate 1 to the saddle.", "eV": {"r²SCAN+rVV10": 0.12, "rev-vdW-DF2": 0.0, "RPBE": 0.37}, "agreement": "The slab's 2 methods with dispersion span 0.12 eV, or 100% of r²SCAN+rVV10's value.", "zero_point_term_to_add_eV": {"r²SCAN+rVV10": -0.09}}, {"quantity": "adsorption energy", "definition": "The energy of intermediate 1 less that of the reactants apart. It's negative where the gas binds, before it reacts. Only places near the reacting sites were searched.", "eV": {"r²SCAN+rVV10": -0.24, "rev-vdW-DF2": -0.16, "RPBE": 0.16}, "agreement": "The slab's 2 methods with dispersion agree on the sign, and span 0.08 eV, or 33% of r²SCAN+rVV10's value. RPBE, without dispersion, has the opposite sign to r²SCAN+rVV10.", "zero_point_term_to_add_eV": {"r²SCAN+rVV10": 0.0}}, {"quantity": "reaction energy", "definition": "The energy of the path's end less that of the reactants apart. It's negative where the step releases energy. The product is the minimum in which this path ends, and may not be the lowest.", "eV": {"r²SCAN+rVV10": -5.21, "rev-vdW-DF2": -5.32, "RPBE": -4.54}, "agreement": "The slab's 2 methods with dispersion agree on the sign, and span 0.11 eV, or 2% of r²SCAN+rVV10's value. RPBE, without dispersion, has the same sign as r²SCAN+rVV10.", "zero_point_term_to_add_eV": {"r²SCAN+rVV10": -0.17}}, {"quantity": "reaction energy to the lowest product found", "definition": "The energy of a further splitting, to the lowest product of a separate search over sites and conformers, which a learned potential proposed and DFT relaxed. No path to that product was calculated. This case's series take this value. In it S85 is bonded to F87, Ta82, Ta79 and Ta78; F86 is bonded to Ta73; F88 is bonded to Ta83, Ta74 and Ta75; F89 is bonded to Ta77, Ta76 and Ta79; F90 is bonded to Ta80; F91 is bonded to Ta84, Ta81 and Ta82.", "eV": {"r²SCAN+rVV10": -16.32, "rev-vdW-DF2": -15.67, "RPBE": -14.11}, "agreement": "The slab's 2 methods with dispersion agree on the sign, and span 0.65 eV, or 4% of r²SCAN+rVV10's value. RPBE, without dispersion, has the same sign as r²SCAN+rVV10."}], "rate_constants": {"about": "log₁₀ of rates in s⁻¹ over one saddle at one site, by harmonic transition-state theory. Each takes its method's energies, and r²SCAN+rVV10's quantum vibrations of the atoms that the zero-point terms cover, with those under 50 cm⁻¹ raised to that. The spread is that of the methods with dispersion. It isn't the whole error, since tunnelling, other paths, anharmonic motion and the other atoms' entropy are left out. None is given where a barrier is too low for the theory, or from a molecule that the method binds by under 3kT. They haven't been checked against measurements, and aren't rates of growth or etching.", "tables": [{"of": "From the gas over the saddle. It's for a free site and an ideal gas at 1 Torr, and holds while adsorbed molecules mostly desorb again. None is given where they would mostly fill the site.", "rates": [{"celsius": 250, "log10_per_second": {"r²SCAN+rVV10": 4.4, "rev-vdW-DF2": null, "RPBE": -0.3}}, {"celsius": 600, "log10_per_second": {"r²SCAN+rVV10": 4.3, "rev-vdW-DF2": null, "RPBE": 1.4}}]}, {"of": "Backwards from the path's end over the saddle.", "rates": [{"celsius": 25, "log10_per_second": {"r²SCAN+rVV10": -75.9, "rev-vdW-DF2": -76.6, "RPBE": -72.9}, "spread_in_decades": 0.7}, {"celsius": 250, "log10_per_second": {"r²SCAN+rVV10": -38.7, "rev-vdW-DF2": -39.1, "RPBE": -36.9}, "spread_in_decades": 0.4}, {"celsius": 600, "log10_per_second": {"r²SCAN+rVV10": -18.9, "rev-vdW-DF2": -19.2, "RPBE": -17.9}, "spread_in_decades": 0.3}]}]}, "notes": ["Where two minima follow each other on the path, the saddle between them wasn't located. They can differ in conformation or in bonding.", "In the potential, 9 of the 10 paths that were found reached the product with no saddle.", "In rev-vdW-DF2 the atoms' moments differ much from r²SCAN+rVV10's in intermediate 1 and the saddle.", "In RPBE the atoms' moments differ much from r²SCAN+rVV10's in intermediate 1 and the saddle."], "states": {"about": "All of these are r²SCAN+rVV10's, unless a key names another method. An atom's number is its place in the cell, and a bonded neighbour is any atom within about 1.3 times the sum of the covalent radii, which at a saddle can be a mere contact. Energies count from the surface before the step, with any arriving gas far away. An imaginary wavenumber is from DFT's curvature along a direction that the optimiser's model gave, so its size is a lower limit. Atoms' moments are Hirshfeld's. Where a molecule has no bound empty level, its LUMO is a state of its box. A d band's centre is taken from 10 eV below the Fermi level to 5 eV above. The dipole is the whole cell's, and is positive where its positive end is on top.", "in_order": [{"state": "the surface before the step", "is": "a minimum", "bonded_neighbours_Å": {"Ta73": "N61 2.24, N70 2.24, N72 2.24"}, "bader_charges_e": {"Ta73": 0.79}, "work_function_eV": 5.23, "d_band_centres_from_the_fermi_level_eV": {"Ta73": 0.51}, "dipole_e_Å": 0.01}, {"state": "the arriving gas", "is": "a molecule of SF₆", "lengths_Å": {"F86–S85": 1.57}, "bonded_neighbours_Å": {"S85": "F87 1.57, F91 1.57, F89 1.57, F90 1.57, F86 1.57, F88 1.57", "F86": "S85 1.57"}, "bader_charges_e": {"S85": 4.15, "F86": -0.69}, "homo_lumo_gap_eV": {"r²SCAN+rVV10": 8.23}}, {"state": "the path's start", "is": "a minimum", "energy_eV": -0.22, "lengths_Å": {"F86–S85": 1.59, "Ta73–F86": 3.18}}, {"state": "intermediate 1", "is": "a minimum", "energy_eV": -0.24, "lengths_Å": {"F86–S85": 1.59, "Ta73–F86": 3.1}, "bonded_neighbours_Å": {"Ta73": "N70 2.24, N61 2.24, N72 2.24", "S85": "F91 1.57, F88 1.57, F87 1.57, F90 1.58, F89 1.58, F86 1.59", "F86": "S85 1.59"}, "bader_charges_e": {"Ta73": 0.84, "S85": 4.13, "F86": -0.72, "sum over the atoms from the gas": -0.08}, "moments_muB": {"cell": 3.55, "Ta73": 0.2, "S85": 0.0, "F86": 0.01}, "work_function_eV": 4.99, "dipole_e_Å": 0.12}, {"state": "the saddle", "is": "a saddle", "energy_eV": -0.12, "lengths_Å": {"F86–S85": 1.76, "Ta73–F86": 2.29}, "imaginary_wavenumber_per_cm": 331, "bonded_neighbours_Å": {"Ta73": "N70 2.27, N61 2.27, N72 2.27, F86 2.29", "S85": "F91 1.56, F88 1.58, F87 1.58, F90 1.60, F89 1.61, F86 1.76", "F86": "S85 1.76, Ta73 2.29"}, "bader_charges_e": {"Ta73": 0.94, "S85": 3.72, "F86": -0.64, "sum over the atoms from the gas": -0.31}, "moments_muB": {"cell": 3.93, "Ta73": 0.25, "S85": 0.01, "F86": 0.03}, "work_function_eV": 4.79, "dipole_e_Å": 0.22}, {"state": "the path's end", "is": "a minimum", "energy_eV": -5.21, "lengths_Å": {"F86–S85": 2.38, "Ta73–F86": 1.95}, "bonded_neighbours_Å": {"Ta73": "F86 1.95, N70 2.29, N61 2.35, N72 2.35", "S85": "F91 1.55, F88 1.56, F87 1.56", "F86": "Ta73 1.95"}, "bader_charges_e": {"Ta73": 1.06, "S85": 2.73, "F86": -0.72, "sum over the atoms from the gas": -1.45}, "moments_muB": {"cell": 0.5, "Ta73": 0.03, "S85": 0.0, "F86": 0.01}, "work_function_eV": 4.16, "dipole_e_Å": 0.53, "other_bonds_since_the_reactants": "Ta76–F89 and Ta77–F90 formed, and S85–F89 and S85–F90 parted"}]}, "structures": {"about": "Positions in Å of the reacting groups and the atoms that hold them, with the vacuum along +z. The minima and saddles are r²SCAN+rVV10's. The slab is periodic in its plane, so two bonded atoms may be printed a cell apart.", "the path's start": "N61 -1.69 5.86 13.18; N70 -4.23 4.39 13.18; N72 -1.69 2.93 13.18; Ta73 -2.54 4.39 14.65; Ta76 0.00 2.93 14.64; Ta77 0.00 5.86 14.64; S85 -2.14 3.78 19.15; F86 -2.64 4.51 17.83; F87 -3.48 2.95 19.18; F88 -2.81 4.91 20.01; F89 -1.48 2.65 18.27; F90 -0.81 4.60 19.09; F91 -1.65 3.05 20.45", "the saddle": "N61 -1.69 5.86 13.19; N70 -4.22 4.40 13.19; N72 -1.69 2.93 13.19; Ta73 -2.54 4.40 14.70; Ta76 0.01 2.92 14.65; Ta77 0.01 5.87 14.65; S85 -1.69 4.36 18.43; F86 -2.70 4.40 16.98; F87 -2.66 3.24 18.99; F88 -2.63 5.48 19.03; F89 -0.79 3.22 17.74; F90 -0.75 5.48 17.78; F91 -0.82 4.32 19.72", "the path's end": "N61 -1.69 5.86 13.21; N70 -4.23 4.39 13.18; N72 -1.69 2.93 13.21; Ta73 -2.61 4.40 14.80; Ta76 0.04 2.87 14.79; Ta77 0.04 5.92 14.79; S85 -0.75 4.42 18.19; F86 -2.65 4.37 16.75; F87 -1.32 3.29 19.10; F88 -1.33 5.58 19.06; F89 0.04 2.82 16.76; F90 0.06 5.97 16.76; F91 0.65 4.43 18.86"}, "notes_on_the_results": {"doubts": ["θ-TaN has the structure of WC, and isn't the usual hexagonal phase, ε. Barrier films are mostly cubic or amorphous.", "The program warned of the electronic state or energy of the lowest product (unconfirmed nonmagnetic state).", "By the path's end, S85–F89 and S85–F90 parted too. The search didn't ask for that, and the energies include it.", "The program warned of the electronic state or energy of the surface before the step (unconfirmed nonmagnetic state).", "The program warned of the electronic state or energy of the path's start (unconfirmed nonmagnetic state)."]}, "run_times": ["search for the step's paths with the learned potential PET-MAD and D3(BJ) (91 atoms): 1,129 s on 16 vCPUs (AMD EPYC).", "starts for a second search with the learned potential PET-MAD and D3(BJ) (91 atoms): 328 s on 8 vCPUs (AMD EPYC).", "searches for saddles and their ends with a learned potential, and not DFT (91 atoms): 136 s on one shared H100.", "single points on a second search's paths with the learned potential PET-MAD and D3(BJ) (91 atoms): 39 s on 4 vCPUs (AMD EPYC).", "r²SCAN+rVV10 relaxation, with the learned potential PET-MAD choosing the steps, 10 runs (84 to 91 atoms): 481 to 6,849 s each on 16 vCPUs (AMD EPYC 9755, Intel Xeon, Intel Xeon 6975P-C).", "r²SCAN+rVV10 single point, with a search for lower electronic states, 14 runs (84 to 91 atoms): 6,085 to 17,128 s each on 16 vCPUs (AMD EPYC, AMD EPYC 9755, Intel Xeon, Intel Xeon 6975P-C, Intel Xeon Platinum 8488C).", "r²SCAN+rVV10 relaxation of a molecule in the DFT code, with the learned potential PET-MAD choosing the steps (7 atoms): 19 s on 8 vCPUs (AMD EPYC).", "r²SCAN+rVV10 single point of a molecule in the DFT code, with a search for lower electronic states (7 atoms): 17 s on 8 vCPUs (AMD EPYC).", "r²SCAN+rVV10 search for saddles and their ends in the DFT code, with the learned potential PET-MAD choosing the steps (91 atoms): 11,528 s on 16 vCPUs (AMD EPYC).", "rev-vdW-DF2 single point, with a search for lower electronic states, 2 runs (84 to 91 atoms): 975 to 1,156 s each on 16 vCPUs (AMD EPYC 9755, Intel Xeon).", "RPBE single point, with a search for lower electronic states, 2 runs (84 to 91 atoms): 469 to 1,357 s each on 16 vCPUs (AMD EPYC, AMD EPYC 9755).", "rev-vdW-DF2 single point of a molecule in the DFT code, with a search for lower electronic states (7 atoms): 13 s on 8 vCPUs (AMD EPYC).", "RPBE single point of a molecule in the DFT code, with a search for lower electronic states (7 atoms): 8 s on 8 vCPUs (AMD EPYC).", "rev-vdW-DF2 single points on 3 structures in the DFT code, with a search for lower electronic states (91 atoms): 2,598 s on 16 vCPUs (Intel Xeon).", "RPBE single points on 3 structures in the DFT code, with a search for lower electronic states (91 atoms): 2,534 s on 16 vCPUs (Intel Xeon).", "r²SCAN+rVV10 force constants by finite differences in the DFT code, 4 runs (84 to 91 atoms): 2,766 to 4,788 s each on 16 vCPUs (AMD EPYC, Intel Xeon, Intel Xeon 6975P-C).", "r²SCAN+rVV10 force constants by finite differences in the DFT code (7 atoms): 94 s on 8 vCPUs (AMD EPYC)."]}